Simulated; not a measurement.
{"formula": "Cu3In2GaSe6", "space_group": "C2", "property": "point defect", "of": {"defect": "Ga on In's site", "site": ["In", "2b", 0, 0.7516, 0.5]}, "method": {"name": "HSE06 supercell at one k-point, with the atoms held where r²SCAN left them after a search in PBEsol, and corrected for its size", "program": "VASP 6.6.1, with our DFT code for the band gap and the permittivities, and pydefect 0.10.1 for the correction"}, "notes": ["Charges from +2 to −2 were calculated, in a supercell of 72 atoms whose images lie 11.5 Å apart. There, at one mean-value k-point, away from Γ, VASP relaxed 17 defect structures with PBEsol, and then, with r²SCAN, the best at each charge that the defect held. A relaxation stops, often at its first step in the second functional, once it is predicted to gain under 4 meV more in the first or 8 meV in the second, and that gain is counted. One that runs out of steps may have up to 50 meV left. The size correction (after Kumagai and Oba) uses a static permittivity of 11.7 to 12.3 by axis, from our DFT code's perturbation theory with r²SCAN. That functional gives this crystal a direct gap of only 0.20 eV, so the permittivity is a rough one, from a coarse k-mesh that avoids the points of high symmetry. Of three sites it is on the one that is lowest at a charge of 0, by 0.02 and 0.06 eV in PBEsol. Its other charges were started only there, and on another site its levels may differ.", "VASP then ran HSE06 on one of the defect's structures and on the perfect cell, with the atoms held. Those are the states that were stable in r²SCAN or might become so, and the hybrid hasn't tested any other charge. The valence-band top is the perfect cell's highest level, moved by r²SCAN's step from its k-point to the true top, and the gap of 1.0 eV is HSE06's by our DFT code.", "An electron that might trap itself beside it wasn't sought. Only the nearest neighbours are listed, so longer bonds may be left out.", "The remaining notes are on the crystal's structure and ground state.", "r²SCAN puts Cu's and Ag's filled d levels too high, so such a compound's gap is typically 0.6 to 1.1 eV too narrow, and can close."], "structure": {"cell": {"a": 8.107, "b": 11.491, "c": 12.828, "beta": 108.41}, "sites": [["Cu", "2a", 0, 0, 0], ["Cu", "2b", 0, 0.2508, 0.5], ["Cu", "4c", 0.1661, 0.502, 0.3288], ["Cu", "4c", 0.1717, 0.7517, 0.8412], ["In", "2a", 0, 0.501, 0], ["In", "2b", 0, 0.7516, 0.5], ["In", "4c", 0.1656, 1.0014, 0.3295], ["Ga", "4c", 0.1659, 0.2509, 0.8318], ["Se", "4c", 0.0745, 0.6287, 0.6802], ["Se", "4c", 0.0765, 0.8686, 0.1552], ["Se", "4c", 0.089, 0.3692, 0.1752], ["Se", "4c", 0.0968, 0.1321, 0.6652], ["Se", "4c", 0.2306, 0.3798, 0.4897], ["Se", "4c", 0.2326, 0.1303, -0.0034]], "relaxed_in": "r²SCAN", "starting_structure": "a calculated one from the Materials Project"}, "values": {"host_band_gap_eV": 0.95, "stable_charges": [0], "transition_levels": []}, "ground_state": {"method": "r²SCAN", "program": "our DFT code", "energy_above_hull_meV_per_atom": 4, "magnetic_order": "none"}, "notes_on_the_results": {"notes": ["The defect is neutral at every Fermi level, with no level found in the gap. No positive state was found to be stable in the gap. No negative state was found to be stable in the gap.", "Counting from the valence-band top, the study from r²SCAN's energies, in the same gap, has no level in the gap.", "At a charge of 0, it has 4 Se at 2.44 Å, where In had 4 Se at 2.61 Å."], "on_the_method": {"known_error": "This sort of defect wasn't checked systematically, but donors' levels deeper than 0.1 eV were 0.3 eV from measured ones on average, and anion vacancies' 0.5 eV."}}, "run_times": {"this_property": ["Our DFT code, r²SCAN single point (24 atoms, 18 k-points): 31 s on 4 vCPUs (AMD EPYC).", "Our DFT code, HSE06 single point, 2 runs (24 atoms, 30 k-points): 5.0 to 5.2 min each on 32 vCPUs (AMD EPYC).", "Our DFT code, HSE06 single point with band energies (24 atoms, 30 k-points, bands at 5 k-points): 8.4 min on 32 vCPUs (AMD EPYC).", "Our DFT code, r²SCAN single point with band energies (24 atoms, 45 k-points, bands at 4 k-points): 22 s on 16 vCPUs (AMD EPYC).", "Our DFT code, r²SCAN DFPT permittivity and Born charges with their ground state (24 atoms, 18 k-points): 20 min on 16 vCPUs (AMD EPYC).", "Our DFT code, r²SCAN DFPT Γ-point phonons with their ground state (24 atoms, 18 k-points): 3.8 min on 16 vCPUs (AMD EPYC).", "pydefect, finite-size charge corrections, 12 runs: 2 to 4 s each on 4 vCPUs (AMD EPYC), summing to 36 s.", "Its runs, timed or not, include those on the perfect crystal, and the semilocal search for the defect's structures."]}}